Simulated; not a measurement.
{"material": "amorphous SiO₂/largely crystalline HfO₂ with an oxide layer of 75% Ge and 25% Th", "family": "dipole layers between amorphous silica and largely crystalline hafnia", "design": {"dopant": "Ge", "codopant": "Th", "share": 25}, "added_cations_1e14_per_cm2": {"Ge": 5.44, "Th": 1.81}, "method": "Learned potentials made this structure. NEP89 quenched the two films, and PET-MAD relaxed them, and then, with every mass set to 25 u, melted the middle of the stack at 5000 K, held it at 3200 K for 4.5 ps, cooled it to 1400 K in 9 ps and then to 100 K, and relaxed it. r²SCAN at 500 eV (PAW, Γ point, dipole correction) then relaxed it for up to 12 steps, towards 0.12 eV/Å. Atoms tagged 0 stayed where the potentials put them, and those tagged 2 moved as one body. The undoped stacks' and crystalline oxides' values were calculated beforehand in the DFT code, with the same PAW files. A threshold shift is the vacuum step of a blank, which is the same stack with a layer of HfO₂, less this stack's.", "check_against_measurements": "This method missed its check: for six elements, differences between mean shifts were 0.32 V off, where 0.25 was allowed and predicting no change gives 0.44. That supports a large change's direction, and not its size. The other quantities are unchecked. No measured shift was compared for Ge. No measured shift was compared for Th.", "limits": "There is no silicon channel, gate metal or fixed charge, and the layer was put at the interface by hand. The potentials have no explicit long-range electrostatics. PET-MAD's energies favour large dipoles more than r²SCAN's do, so it probably exaggerates differences between layers. The slab's free faces can set its gap. The melt's height is fixed by an assumed volume for each oxide, which the added thickness mostly repeats.", "note": "This is one small glass. Its step scatters from glass to glass by 0.6 to 1.2 V, depending on the layer, so only the mean of many is a prediction. A state's shares are as the DFT code divides it among the atoms, and another division would give other shares.", "zero_of_the_shifts": "The blank only adds HfO₂ to HfO₂, which should shift nothing, yet its vacuum step lies 0.26 ± 0.05 V from that of the stack with no layer, for an unknown cause. So the zero of these shifts is unsure by about that much, and those from the blank were mostly more negative than the measured ones. This layer's mean shift is negative from the blank and positive from the stack with no layer, so the calculation doesn't show which way it moves a threshold.", "threshold_shift_of_all_cells_V": {"mean": -0.106, "standard_error": 0.07, "cells": 124, "mean_from_the_stack_with_no_layer": 0.166}, "r2SCAN": {"vacuum_step_hafnia_less_silica_eV": -2.078, "slab_gap_eV": 3.567, "highest_filled_state_shares": {"O": 0.95, "Si": 0.04, "Hf": 0.01, "Ge": 0.0, "Th": 0.0}, "lowest_empty_state_shares": {"O": 0.59, "Si": 0.01, "Hf": 0.1, "Ge": 0.28, "Th": 0.02}, "threshold_shift_V": 0.802, "largest_force_left_eV_per_angstrom": 0.103, "dopants": {"Ge": {"effective_coordination_number": 4.08, "oxygen_bond_angstrom": 1.758, "share_of_its_oxygens_on_Si": 0.15, "share_of_its_oxygens_on_Hf": 0.65}, "Th": {"effective_coordination_number": 6.66, "oxygen_bond_angstrom": 2.383, "share_of_its_oxygens_on_Si": 0.14, "share_of_its_oxygens_on_Hf": 0.93}}, "Si_O_Si_bridges": 44, "oxygens_on_one_Si": 8, "O_O_bonds": 0}, "structure_from_the_learned_potentials": {"cell_angstrom": [10.5, 10.5, 29.0], "elements": "O O O O O O Si O Si Si Si O O O O O Si Si Si O O O O O O Si Si Si O O O Si O O O O Si O O O O Si O O O O Si Si O O Si Si O O Si O O O O O Si Si Si Si O O O Si O O O Si O O Hf O O Hf Hf Hf O O O Hf O O O O Hf O O O Hf O O Hf O O O O Hf O Hf O O Hf O O O O O O Hf Hf Hf O Hf Hf O O O Hf Hf O Hf O O O Hf O Hf O O O O O O O O Hf Hf O O Hf O Ge O Ge O O O O Ge O Ge Ge O Th O O O O O O O Ge Th O", "tags": "010001100100101110101101100111011110100001101111011100001100000110101010222211121121122122122121222111221222211122111111122211121211212121222211111111111111111111111111", "positions_angstrom": [[2.609, 7.785, 8.082], [5.57, 4.191, 13.827], [5.663, 5.964, 8.299], [4.306, 8.141, 6.134], [8.296, 1.01, 5.97], [9.567, 7.202, 11.485], [8.37, 1.264, 11.239], [8.242, 5.737, 7.294], [5.286, 4.387, 8.233], [9.119, 4.16, 11.624], [10.488, 8.053, 6.248], [6.395, 3.799, 7.223], [3.822, 4.991, 11.886], [2.153, 3.563, 5.514], [5.452, 3.838, 9.728], [1.266, 9.919, 9.171], [2.262, 4.663, 11.513], [8.825, 5.439, 5.808], [1.294, 8.323, 8.86], [3.838, 4.085, 7.571], [4.675, 1.343, 9.72], [1.465, 5.998, 12.174], [0.274, 1.742, 5.804], [7.86, 0.045, 12.164], [5.451, 9.707, 18.404], [6.728, 1.001, 6.301], [0.624, 3.317, 6.048], [5.426, 2.608, 13.527], [7.783, 7.038, 9.526], [9.672, 0.642, 10.513], [6.477, 1.127, 7.928], [5.659, 0.223, 9.088], [9.777, 4.699, 12.97], [6.194, 9.831, 10.365], [7.167, 1.841, 10.284], [6.797, 8.0, 7.318], [0.757, 3.599, 9.252], [1.538, 8.068, 5.73], [9.853, 0.628, 7.998], [2.889, 5.972, 6.058], [6.051, 10.086, 5.877], [0.638, 7.337, 11.738], [1.103, 2.031, 9.464], [4.785, 4.361, 5.154], [5.237, 2.451, 11.968], [1.988, 4.473, 9.915], [5.643, 2.421, 10.434], [0.256, 0.671, 9.315], [9.567, 6.902, 5.51], [9.956, 4.048, 10.175], [6.601, 9.506, 11.935], [8.03, 6.848, 11.106], [9.976, 4.324, 5.478], [4.895, 9.647, 8.198], [7.15, 6.618, 8.111], [6.222, 2.207, 5.317], [2.929, 8.689, 14.947], [1.316, 7.702, 10.337], [7.487, 4.775, 5.045], [0.604, 3.731, 7.602], [3.409, 4.463, 6.037], [5.507, 8.925, 6.88], [6.265, 3.812, 5.603], [4.28, 5.155, 13.453], [1.355, 6.365, 15.09], [0.049, 7.833, 7.9], [8.728, 2.623, 12.047], [2.859, 7.511, 6.498], [7.877, 5.229, 11.369], [9.984, 9.557, 5.899], [0.397, 2.242, 20.142], [9.77, 0.587, 6.391], [8.986, 3.578, 21.941], [1.993, 8.829, 21.948], [7.237, 10.243, 22.427], [3.737, 1.183, 23.955], [8.748, 1.661, 18.878], [5.156, 0.044, 15.094], [2.016, 8.528, 19.801], [5.488, 2.33, 23.529], [3.724, 7.401, 20.002], [6.686, 1.672, 14.008], [3.742, 8.874, 23.906], [3.82, 0.659, 18.711], [0.267, 7.471, 19.698], [1.99, 6.107, 22.139], [7.239, 6.434, 23.951], [0.086, 9.956, 20.236], [7.238, 4.992, 22.425], [1.989, 3.579, 21.944], [0.137, 8.458, 15.894], [5.492, 3.576, 21.942], [3.738, 10.242, 22.43], [2.03, 4.746, 18.114], [8.988, 8.827, 21.945], [3.709, 6.019, 18.382], [0.24, 6.433, 23.953], [5.487, 0.855, 22.141], [7.239, 1.184, 23.951], [9.633, 4.16, 18.026], [0.421, 0.828, 18.715], [1.135, 3.286, 15.537], [8.988, 2.33, 23.526], [3.74, 3.625, 23.9], [3.805, 9.908, 20.351], [1.991, 7.578, 23.531], [1.989, 0.857, 22.14], [0.238, 1.185, 23.953], [3.74, 6.432, 23.951], [4.538, 4.03, 17.996], [3.693, 4.798, 20.284], [0.27, 4.722, 20.31], [0.239, 10.244, 22.429], [3.739, 4.992, 22.425], [9.017, 8.428, 19.814], [4.004, 6.229, 16.411], [5.237, 3.441, 19.765], [0.904, 4.584, 14.084], [7.262, 4.543, 19.988], [2.094, 2.071, 18.236], [8.646, 2.833, 15.638], [5.489, 7.579, 23.527], [1.989, 2.33, 23.529], [0.238, 8.875, 23.904], [5.495, 8.389, 19.908], [3.672, 2.21, 20.126], [0.849, 8.381, 12.986], [8.988, 0.854, 22.138], [7.188, 0.395, 18.449], [5.487, 8.827, 21.942], [2.007, 3.509, 19.795], [7.35, 9.902, 20.218], [5.489, 6.104, 22.136], [9.632, 5.389, 15.691], [7.236, 8.876, 23.901], [2.215, 7.408, 18.031], [7.239, 3.627, 23.903], [6.768, 0.662, 16.36], [0.236, 3.626, 23.9], [0.238, 4.994, 22.426], [8.989, 7.579, 23.53], [8.99, 6.106, 22.139], [5.66, 6.704, 18.57], [9.249, 3.405, 19.852], [5.405, 8.7, 15.734], [9.751, 9.897, 16.305], [1.646, 3.533, 12.452], [7.262, 5.992, 18.757], [7.317, 7.312, 20.218], [2.045, 10.067, 18.526], [4.251, 1.893, 14.379], [8.85, 10.433, 14.884], [4.264, 7.491, 15.279], [0.148, 0.78, 16.739], [1.346, 8.022, 14.62], [7.914, 1.372, 15.199], [5.568, 9.826, 13.154], [0.361, 6.264, 17.506], [8.717, 6.881, 18.268], [7.102, 7.926, 11.915], [3.102, 4.562, 14.393], [5.838, 1.744, 18.928], [3.999, 0.841, 16.664], [4.623, 6.704, 13.75], [7.137, 4.87, 17.283], [8.616, 4.307, 16.558], [3.125, 3.089, 16.246], [8.902, 9.573, 17.891]]}, "structure_after_r2SCAN": {"cell_angstrom": [10.5, 10.5, 29.0], "elements": "O O O O O O Si O Si Si Si O O O O O Si Si Si O O O O O O Si Si Si O O O Si O O O O Si O O O O Si O O O O Si Si O O Si Si O O Si O O O O O Si Si Si Si O O O Si O O O Si O O Hf O O Hf Hf Hf O O O Hf O O O O Hf O O O Hf O O Hf O O O O Hf O Hf O O Hf O O O O O O Hf Hf Hf O Hf Hf O O O Hf Hf O Hf O O O Hf O Hf O O O O O O O O Hf Hf O O Hf O Ge O Ge O O O O Ge O Ge Ge O Th O O O O O O O Ge Th O", "tags": "010001100100101110101101100111011110100001101111011100001100000110101010222211121121122122122121222111221222211122111111122211121211212121222211111111111111111111111111", "positions_angstrom": [[2.609, 7.785, 8.082], [5.72, 4.154, 13.756], [5.663, 5.964, 8.299], [4.306, 8.141, 6.134], [8.296, 1.01, 5.97], [9.63, 7.14, 11.486], [8.437, 1.247, 11.213], [8.242, 5.737, 7.294], [5.286, 4.387, 8.233], [9.182, 4.123, 11.624], [10.488, 8.053, 6.248], [6.395, 3.799, 7.223], [3.915, 4.929, 11.796], [2.153, 3.563, 5.514], [5.491, 3.81, 9.71], [1.291, 9.907, 9.151], [2.344, 4.612, 11.457], [8.825, 5.439, 5.808], [1.297, 8.315, 8.85], [3.838, 4.085, 7.571], [4.726, 1.309, 9.742], [1.558, 5.947, 12.134], [0.274, 1.742, 5.804], [7.934, 0.014, 12.123], [5.821, 9.622, 18.308], [6.728, 1.001, 6.301], [0.624, 3.317, 6.048], [5.6, 2.566, 13.482], [7.813, 6.998, 9.525], [9.751, 0.638, 10.513], [6.477, 1.127, 7.928], [5.692, 0.198, 9.08], [9.89, 4.644, 12.95], [6.277, 9.794, 10.319], [7.254, 1.826, 10.237], [6.797, 8.0, 7.318], [0.787, 3.578, 9.235], [1.538, 8.068, 5.73], [9.853, 0.628, 7.998], [2.889, 5.972, 6.058], [6.051, 10.086, 5.877], [0.703, 7.276, 11.711], [1.16, 2.013, 9.424], [4.785, 4.361, 5.154], [5.375, 2.395, 11.94], [2.022, 4.459, 9.871], [5.726, 2.393, 10.397], [0.295, 0.665, 9.289], [9.567, 6.902, 5.51], [9.992, 4.002, 10.168], [6.686, 9.468, 11.883], [8.09, 6.801, 11.099], [9.976, 4.324, 5.478], [4.895, 9.647, 8.198], [7.15, 6.618, 8.111], [6.222, 2.207, 5.317], [3.16, 8.608, 14.86], [1.34, 7.666, 10.308], [7.487, 4.775, 5.045], [0.604, 3.731, 7.602], [3.409, 4.463, 6.037], [5.507, 8.925, 6.88], [6.265, 3.812, 5.603], [4.418, 5.092, 13.345], [1.593, 6.307, 15.022], [0.049, 7.833, 7.9], [8.77, 2.592, 12.055], [2.859, 7.511, 6.498], [7.936, 5.19, 11.387], [9.984, 9.557, 5.899], [0.768, 2.149, 20.036], [9.77, 0.587, 6.391], [9.372, 3.461, 21.83], [2.379, 8.712, 21.837], [7.622, 10.126, 22.315], [4.122, 1.066, 23.844], [9.113, 1.569, 18.792], [5.401, -0.011, 15.044], [2.376, 8.438, 19.678], [5.874, 2.213, 23.418], [4.081, 7.313, 19.891], [6.87, 1.655, 13.988], [4.128, 8.757, 23.795], [4.195, 0.586, 18.631], [0.624, 7.385, 19.575], [2.375, 5.99, 22.027], [7.625, 6.317, 23.839], [0.464, 9.86, 20.127], [7.624, 4.876, 22.314], [2.375, 3.462, 21.833], [0.407, 8.396, 15.817], [5.877, 3.459, 21.831], [4.123, 10.125, 22.318], [2.375, 4.67, 18.014], [9.374, 8.71, 21.833], [4.06, 5.944, 18.261], [0.625, 6.316, 23.842], [5.872, 0.739, 22.03], [7.624, 1.067, 23.84], [9.958, 4.078, 17.925], [0.786, 0.739, 18.61], [1.337, 3.292, 15.544], [9.373, 2.214, 23.415], [4.125, 3.508, 23.789], [4.185, 9.804, 20.249], [2.376, 7.461, 23.419], [2.374, 0.74, 22.029], [0.623, 1.068, 23.842], [4.126, 6.315, 23.84], [4.855, 3.926, 17.884], [4.068, 4.712, 20.177], [0.646, 4.624, 20.198], [0.624, 10.127, 22.318], [4.124, 4.876, 22.313], [9.375, 8.337, 19.704], [4.341, 6.137, 16.291], [5.615, 3.37, 19.631], [1.04, 4.526, 14.047], [7.638, 4.463, 19.92], [2.447, 1.994, 18.15], [8.92, 2.721, 15.596], [5.875, 7.462, 23.415], [2.374, 2.213, 23.417], [0.623, 8.758, 23.793], [5.854, 8.297, 19.803], [4.059, 2.13, 20.028], [0.965, 8.321, 12.947], [9.374, 0.737, 22.027], [7.548, 0.305, 18.345], [5.872, 8.71, 21.83], [2.381, 3.418, 19.693], [7.726, 9.804, 20.11], [5.875, 5.988, 22.025], [9.882, 5.319, 15.598], [7.622, 8.759, 23.79], [2.567, 7.329, 17.918], [7.624, 3.51, 23.791], [7.095, 0.527, 16.261], [0.621, 3.509, 23.788], [0.624, 4.877, 22.315], [9.375, 7.462, 23.418], [9.375, 5.989, 22.027], [6.014, 6.605, 18.486], [9.62, 3.305, 19.747], [5.651, 8.628, 15.628], [10.06, 9.862, 16.182], [1.739, 3.474, 12.393], [7.622, 5.907, 18.678], [7.681, 7.212, 20.13], [2.422, 9.994, 18.431], [4.439, 1.833, 14.331], [9.177, 10.404, 14.752], [4.512, 7.424, 15.16], [0.523, 0.695, 16.628], [1.579, 7.957, 14.528], [8.175, 1.297, 15.074], [5.666, 9.805, 13.098], [0.7, 6.156, 17.403], [9.062, 6.804, 18.158], [7.177, 7.893, 11.899], [3.254, 4.501, 14.295], [6.227, 1.672, 18.829], [4.327, 0.798, 16.612], [4.769, 6.646, 13.613], [7.45, 4.754, 17.248], [8.91, 4.213, 16.477], [3.359, 3.04, 16.162], [9.252, 9.517, 17.783]]}, "run_times": ["melt and quench of 2 cells with the learned potential PET-MAD, 64 runs (168 atoms): 2,076 to 5,942 s each on 4 vCPUs (AMD EPYC, Intel Xeon).", "r²SCAN relaxation, 127 runs (168 atoms): 163 to 1,431 s each on 16 vCPUs (AMD EPYC, Intel Xeon).", "HSE06 single point, 4 runs (168 atoms): 518 to 877 s each on 16 vCPUs (AMD EPYC, Intel Xeon)."]}